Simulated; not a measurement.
{"formula": "InGaP2", "space_group": "P-4m2", "property": "barrier to an ion's migration", "of": {"ion": "In", "charge": 3, "mechanism": "interstitial", "path": "the easiest"}, "method": {"name": "r²SCAN in a supercell, on paths from nudged elastic bands in the learned potential PET-MAD", "program": "The DFT code, with UPET 0.3.1 and ASE 3.30 for the paths", "known_error": "For insulators' own interstitials we have compared only four barriers with measurements, and plain r²SCAN was 0.2 to 0.4 eV too low for F in three fluorites, and 0.06 for Ag in AgBr."}, "notes": ["The barrier is the least energy, above the lowest form of one isolated interstitial, at which the hops that were found join into an endless path. The energy to make the interstitial, its binding to other defects, and zero-point motion are left out.", "The potential's own values and the hops' lengths come from structures that the learned potential PET-MAD relaxed and DFT didn't. The potential was trained on r²SCAN, and has no notion of charge.", "The limiting hop is that of DFT's path, and needn't be the one that sets the potential's own barrier.", "The search follows a limited number of forms and hops, and can miss a lower path.", "Fixed settings of the search for hops, unless a run says otherwise: BFGS relaxes the defect's forms to 0.015 eV/Å or for 150 steps, whichever comes first. A band starts with 5 to 9 images between its ends, and has springs of 1 eV/Å² and the improved tangent. FIRE moves it to 0.3 eV/Å or for 25 steps, and then, with its top image climbing and looser limits for the others, to 0.04 eV/Å or for 80 steps. A band that passes a resting place is split there. A top image that hasn't settled is then moved on its own, by BFGS. A hop is given up if its ends relax to other places, if over 0.12 eV/Å is left on its top image, or if an atom jumps over 2.2 Å between images. In a larger cell BFGS relaxes each form and saddle to 0.01 eV/Å or for 110 steps, with a saddle kept from moving along its band. Any band still running 120 minutes into the search is stopped, and so is any relaxation at 180 minutes.", "Fixed settings of DFT's correction of a hop: it takes up to 10 quasi-Newton steps, which start from the potential's force constants and move no atom over 0.2 Å. They end once the next is predicted to change the energy by under 0.02 eV, or 0.06 after the last that is allowed, and that change is added. A saddle whose first forces reach 0.15 eV/Å (rms) is also tested by a step off it, if any step is left.", "The remaining notes are on the crystal's structure and ground state.", "The gap in r²SCAN is typically 20 to 30% too narrow, by our tests."], "caution": "Some of these results are doubtful; see the notes after them.", "values": {"barrier_eV": 0.86, "path_crosses_the_crystal": "in the ab plane", "hops_calculated_in_DFT": [{"between": "form B and form C", "length_Å": 2.44, "direction": "along ⟨201⟩", "saddle_above_the_lowest_form_eV": 0.86}, {"between": "form A and form C", "length_Å": 2.46, "direction": "along ⟨201⟩", "saddle_above_the_lowest_form_eV": 0.95}, {"between": "form C and form C", "atoms_move_by_Å": [2.48, 2.46], "saddle_above_the_lowest_form_eV": 0.97}, {"between": "form C and form C", "atoms_move_by_Å": [2.48, 2.46], "saddle_above_the_lowest_form_eV": 1.24}], "energy_above_the_lowest_form_eV": {"form B": 0.0, "form A": 0.15}, "neighbours_of_the_moving_ion": {"at_the_limiting_saddle": "3 P at 2.48 Å and 2 Ga at 2.72 to 2.76 Å", "nearest_other_atom_there": "In at 2.84 Å", "nearest_P_there_had_they_not_moved": "2.27 to 2.38 Å"}, "by_the_learned_potential_alone": {"barrier_without_size_correction_eV": 0.97, "energies_along_the_limiting_hop_without_size_correction_eV": [0.14, 0.31, 0.79, 1.04, 0.82, 0.41, 0.29], "limiting_hop_bows_by_Å": 0.0}}, "structure": {"cell": {"a": 4.002, "c": 5.718}, "sites": [["In", "1a", 0, 0, 0], ["Ga", "1c", 0.5, 0.5, 0.5], ["P", "2g", 0, 0.5, 0.2714]], "relaxed_in": "r²SCAN", "starting_structure": "an ordered model of a disordered alloy, made by putting other elements into a structure from the Materials Project or the Crystallography Open Database and relaxing it with the learned potential PET-OMat"}, "ground_state": {"method": "r²SCAN", "program": "dft", "energy_above_hull_meV_per_atom": 29, "magnetic_order": "none"}, "notes_on_the_results": {"notes": ["The supercell has 64 atoms and repeats every 11.4 Å, with the crystal's lattice held. The interstitial is made by adding In³⁺, against a uniform background charge, so no polaron goes with it. A real interstitial may take a lower charge than that.", "As the potential relaxes it in this supercell, without DFT, the interstitial can rest in several forms. Form A is at (0.50, 0.50, 0.00), with 4 P at 2.64 Å and 2 Ga at 2.98 Å. Form B, which is 0.14 eV higher, is at (0.00, 0.00, 0.50), with 4 P at 2.52 Å and 4 Ga at 2.99 Å. Form C, which is 0.28 eV higher, is at (0.50, 0.00, 0.25), with 2 Ga at 2.69 Å and 6 P at 2.81 to 3.03 Å.", "The barrier isn't corrected for the strain between the defect and its periodic copies, which is often worth 0.1 eV. The potential's correction, from a cell of 256 atoms (19.7 Å), wasn't applied, since the potential is too far from r²SCAN here.", "On the potential's interstitial and saddle, r²SCAN found forces of 0.19 eV/Å (rms). Relaxing them in r²SCAN moved atoms by up to 0.23 Å. That took 1 step for the interstitial and 2 steps for the saddle.", "Joining hops into one network in all three directions takes 0.95 eV, by a calculation that rests partly on structures which only the potential relaxed.", "In the supercell the potential has 1.04 eV for the saddle that limits its own easiest path, and on the same structures, with no atom moved, a second potential, PET-OMat, has 1.21 eV.", "The remaining notes are on the crystal's structure and ground state.", "Another structure of this formula, one from Alexandria in space group I-42d, lies 17 meV per atom below the crystal."]}, "run_times": {"this_property": ["The learned potential PET-MAD, relaxations and nudged elastic bands for an interstitial's hops (65 atoms, at least 4 paths, minima and saddles relaxed again with 257 atoms): 2.7 min on 16 vCPUs (AMD EPYC).", "The learned potential PET-MAD, finite-difference Hessian to precondition DFT's steps, 6 runs (65 atoms): 48 to 59 s each on 4 vCPUs (AMD EPYC), summing to 5.4 min.", "r²SCAN single point, 23 runs (65 atoms, 1 k-point, charged cell): 19 to 33 s each on 4 vCPUs, summing to 9.4 min.", "Together these used 1.7 vCPU-hours."]}}